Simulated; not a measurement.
{"formula": "CrNi14Al", "space_group": "P4/mmm", "property": "magnetic ground state among collinear orders", "method": {"name": "r²SCAN", "program": "dft", "known_error": "On metals of V to Ni other than oxides and halides in our tests, it told rightly whether a magnet has a net moment or is an antiferromagnet in 82 of 96, made strong magnets' net moments 14% too large on average, and gave moments to 13 of 22 that have no magnetic order. Its competing phases and elements may have used any of our builds. Put on one zero, their energies agreed within 0.13 meV per atom in nine of ten, but about one magnetic run in fifty ended in another state."}, "notes": ["The moments are spins alone, and a site's is that within a sphere whose radius is about 0.4 of its atom's shortest bond.", "A label such as Ni1 counts that element's sites, in the structure's order.", "Moments that are too large can reverse the polarisation's sign, as they do in iron.", "r²SCAN puts the magnetic metals Cr, Fe and Co too low in energy beside many of their compounds, so one that has been made can seem unstable, most of all where that element is among its competing phases.", "In our tests r²SCAN made most magnetic metals' net moments too large, a few by over half. A weak moment can be several times too large, and even a large one may not be real."], "caution": "Some of these results are doubtful; see the notes after them.", "values": {"magnetic_order": "ferrimagnetic", "kind_of_order_is_decided_in_this_method": true, "net_moment_μB_per_formula_unit": 5.2, "magnetisation_T": 0.35, "site_moments_μB": {"Cr": -2.57, "Ni1": 0.98, "Ni2": 0.87, "Ni3": 0.73, "Ni4": 0.37, "Ni5": 0.58, "Al": -0.03}, "spin_polarisation_at_fermi_level_percent": -73, "list_of_orders": [{"order": "the ground state's order (spins opposed in all of the Cr–Ni1 pairs at 3.51 Å, none of the Cr–Cr pairs at 4.95 Å and none of the Ni1–Ni1 pairs at 4.95 Å)", "energy_meV_per_magnetic_atom": -7.4}, {"order": "parallel spins", "energy_meV_per_magnetic_atom": 0}, {"order": "spins opposed in half of the Cr–Ni1 pairs at 3.51 Å, none of the Cr–Cr pairs at 4.95 Å and none of the Ni1–Ni1 pairs at 4.95 Å", "energy_meV_per_magnetic_atom": 1.5}]}, "structure": {"cell": {"a": 4.953, "c": 7.03}, "sites": [["Cr", "1a", 0, 0, 0], ["Ni", "1b", 0, 0, 0.5], ["Ni", "1d", 0.5, 0.5, 0.5], ["Ni", "2e", 0, 0.5, 0.5], ["Ni", "2f", 0, 0.5, 0], ["Ni", "8r", 0.2497, 0.2497, 0.2543], ["Al", "1c", 0.5, 0.5, 0]], "relaxed_in": "r²SCAN", "starting_structure": "a calculated one from the Alexandria database"}, "ground_state": {"method": "r²SCAN", "program": "dft", "energy_above_hull_meV_per_atom": 21}, "notes_on_the_results": {"notes": ["By their coarse meshes of k-points, the list's energies can be several meV off.", "The polarisation is averaged over about 0.1 eV, and is negative since it favours the minority spin.", "Spins are parallel out to 2.48 Å, and opposed in all of the Cr–Ni5 pairs at 2.50 Å and in none of the Ni5–Ni5 pairs at 3.45 Å. That leaves out the Ni atoms with smaller moments.", "This is the lowest state found from 13 collinear starts. The list's distances and energies, per magnetic atom, are from rougher runs with fewer k-points, on the structure relaxed from parallel spins. With the two compared states relaxed and with the full k-points, this state lies 7.8 meV per magnetic atom below parallel spins. The list leaves out further states, from +30 up. The atoms that count as magnetic here are all of the Cr and 6/7 of the Ni."]}}